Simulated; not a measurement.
{"formula": "ScInTe3", "space_group": "Cmc2_1", "property": "effective masses", "method": {"name": "r²SCAN+rVV10 without spin–orbit coupling or phonons, as the bare bands' conductivity masses, averaged over each edge's carriers at 300 K", "program": "The DFT code and BoltzTraP2 26.3.1", "known_error": "In our tests against HSE06 with spin–orbit coupling, r²SCAN's mean masses were 8% off for the electrons of 12 semiconductors and 13% off for the holes of nine, which were mostly too light."}, "notes": ["The layers lie in the ac plane.", "A carrier's mass is the harmonic mean over directions.", "The distance to the next band is the least at one k-point, among the states within 0.1 eV of the edge.", "Spin–orbit coupling on its heavy atoms can change the masses markedly.", "Values are capped at 50 mₑ. A heavier mass is only rough, and the interpolation's noise can make it far too light.", "Coordinates of k are in the reciprocal axes of the conventional cell.", "The remaining notes are on the crystal's structure and ground state.", "Without spin–orbit coupling, a narrow gap in r²SCAN+rVV10 of a compound of Sb, Te, Hg or Tl can be too wide as well as too narrow.", "With spin–orbit coupling a gap in r²SCAN+rVV10 is usually too narrow, so it needn't be nearer the real one than the gap without."], "structure": {"cell": {"a": 4.281, "b": 21.829, "c": 7.065}, "sites": [["Sc", "4a", 0, 0.1675, 0], ["In", "4a", 0, 0.3808, 0.0805], ["Te", "4a", 0, 0.0582, 0.7543], ["Te", "4a", 0, 0.2683, 0.2817], ["Te", "4a", 0, 0.3965, 0.6951]], "relaxed_in": "r²SCAN+rVV10", "starting_structure": "a calculated one from the Alexandria database"}, "values": {"electron_mass_mₑ": 0.52, "electron_masses_by_direction_mₑ": {"along c": 0.22, "along a": 0.85, "along b": "over 50"}, "electron_mass_within_layers_mₑ": 0.35, "electron_density_of_states_mass_mₑ": 2.2, "effective_density_of_conduction_states_at_300_K_per_cm3": 8.3e+19, "conduction_bottom_at": "zone-boundary point k = (0.5, 0.5, 0.5)", "distance_to_the_next_conduction_band_eV": 0.0, "hole_mass_mₑ": 0.55, "hole_masses_by_direction_mₑ": {"along b": 0.39, "along a": 0.64, "along c": 0.76}, "hole_mass_within_layers_mₑ": 0.7, "hole_density_of_states_mass_mₑ": 0.63, "effective_density_of_valence_states_at_300_K_per_cm3": 1.2e+19, "valence_top_at": "Γ", "distance_to_the_next_valence_band_eV": 0.01}, "ground_state": {"method": "r²SCAN+rVV10", "program": "dft", "energy_above_hull_meV_per_atom": 14, "magnetic_order": "none"}, "notes_on_the_results": {"notes": ["Electrons, whose edge lies at the zone-boundary point k = (0.5, 0.5, 0.5): 0.22 mₑ along c, 0.85 along a and over 380 along b, with a harmonic mean of 0.52. Within the layers the mass runs from 0.22 mₑ along c to 0.85 along a, with a harmonic mean of 0.35. Their density-of-states mass, with all bands and valleys, is 2.23 mₑ. Two bands meet at the edge."]}, "run_times": {"this_property": ["r²SCAN+rVV10 single point with band energies, 6 runs (10 atoms, 60 k-points): from 16 s (bands at 42 k-points) to 79 s (bands at 320 k-points) on 16 vCPUs, summing to 4.2 min.", "r²SCAN+rVV10 single point with band energies (10 atoms, 60 k-points, bands at 1 k-point): 15 s on 4 vCPUs (AMD EPYC).", "BoltzTraP2, band interpolation and Boltzmann transport (10 atoms, 5 bands, 619 irreducible k-points): 36 s on 4 vCPUs (AMD EPYC).", "Together these used 70 vCPU-minutes."]}}